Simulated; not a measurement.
{"formula": "Au4In2Si", "space_group": "P2_1/m", "property": "plasma frequency and Fermi velocity", "method": {"name": "r²SCAN", "program": "The DFT code and BoltzTraP2 26.3.1", "known_error": "In our tests on 28 metals, its plasma frequencies missed the measured ones by 13% in the median and were mostly too high, most of all in the magnets Fe and FeSn, at 1.7 and 2.6 times the measured."}, "notes": ["BoltzTraP2 interpolated the bands from 4090 irreducible k-points. The sums over the Fermi surface are at 300 K, without spin–orbit coupling. The plasma frequency is Drude's, unscreened. All electrons are taken to have one mean free path λ, which isn't calculated. Correlations that make electrons heavier are left out."], "values": {"plasma_frequency_eV": 4.77, "rms_fermi_velocity_1e5_m_per_s": 7.59, "resistivity_times_mean_free_path_1e-16_ohm_m2": 17.5, "lowest_plasma_frequency_eV": 4.64, "highest_plasma_frequency_eV": 4.94, "resistivity_times_mean_free_path_along_best_axis_1e-16_ohm_m2": 16.3, "resistivity_times_mean_free_path_along_worst_axis_1e-16_ohm_m2": 18.3}, "structure": {"cell": {"a": 5.53, "b": 6.636, "c": 8.221, "beta": 105.85}, "sites": [["Au", "2e", 0.1805, 0.25, 0.1463], ["Au", "2e", 0.7886, 0.25, 0.5753], ["Au", "4f", 0.2031, 0.0407, 0.8331], ["In", "2e", 0.2566, 0.25, 0.5023], ["In", "2e", 0.6882, 0.25, 0.8886], ["Si", "2e", 0.626, 0.25, 0.2699]], "relaxed_in": "r²SCAN", "starting_structure": "a calculated one from the Alexandria database"}, "ground_state": {"method": "r²SCAN", "program": "dft", "energy_above_hull_meV_per_atom": 78, "magnetic_order": "none"}, "notes_on_the_results": {"notes": ["The plasma frequency is 4.94 eV at 6° from the normal to the ab plane, 4.72 along b and 4.64 at 6° from a, with a root mean square of 4.77. On their own k-mesh, these sums have 0.31 states per eV and atom at the Fermi level.", "The resistivity times λ is 16.3 × 10⁻¹⁶ Ω m² at 19° from the normal to the ab plane, 17.9 along b and 18.3 at 19° from a, with a harmonic mean of 17.5."]}, "run_times": {"this_property": ["r²SCAN single point with band energies, 14 runs (14 atoms, 144 k-points): from 26 s (bands at 84 k-points) to 74 s (bands at 320 k-points) on 16 vCPUs, summing to 11 min.", "BoltzTraP2, band interpolation and Boltzmann transport, 4 runs (14 atoms, 7 bands): from 6 s (84 irreducible k-points) to 19 s (1,507 irreducible k-points) on 4 vCPUs (AMD EPYC), summing to 41 s.", "BoltzTraP2, band interpolation and Boltzmann transport (14 atoms, 7 bands, 4,090 irreducible k-points): 39 s on 32 vCPUs (AMD EPYC).", "Together these used 3.4 vCPU-hours."]}}